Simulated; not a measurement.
{"formula": "C11H8O3", "space_group": "P-1", "property": "Bader charges", "method": {"name": "r²SCAN+rVV10, with Bader's analysis of the density", "program": "our DFT code", "known_error": "In our tests on over 100 crystals, our DFT code's and VASP's mean charges of an element differed by 0.01 e in the median, and by about 0.3 e at most, in perchlorates, where our DFT code's match a calculation with all the electrons."}, "notes": ["Sites are numbered by element in the order of the structure's list, and are given only where an element's atoms differ by 0.05 e or more.", "A Bader charge is not an oxidation state: in a salt it's usually smaller, and in an alloy it also counts how the atoms share the space.", "Our own script averages the atoms' charges, and gives any maximum of the density on a bond between two like atoms of a non-metal or metalloid to those atoms.", "The remaining notes are on the crystal's structure and ground state.", "In a crystal of molecules, the gap in r²SCAN+rVV10 was typically 35 to 45% narrower than by G₀W₀ in our tests."], "structure": {"cell": {"a": 6.612, "b": 6.738, "c": 10.07, "alpha": 72.6, "beta": 85.02, "gamma": 68.63}, "sites": [["C", "2i", 0.0205, 0.1905, 0.3445], ["C", "2i", 0.0656, 0.7439, 0.9341], ["C", "2i", 0.0733, 0.2989, 0.6844], ["C", "2i", 0.0872, 0.2664, 0.8342], ["C", "2i", 0.1048, 0.7159, 0.0811], ["C", "2i", 0.1445, 0.2039, 0.1141], ["C", "2i", 0.1903, 0.1672, 0.253], ["C", "2i", 0.1946, 0.7518, 0.6998], ["C", "2i", 0.234, 0.7217, 0.8389], ["C", "2i", 0.2825, 0.2246, 0.8919], ["C", "2i", 0.3756, 0.724, 0.5989], ["H", "2i", 0.055, 0.17, 0.452], ["H", "2i", 0.093, 0.6511, 0.357], ["H", "2i", 0.3559, 0.1242, 0.287], ["H", "2i", 0.4028, 0.8811, 0.5528], ["H", "2i", 0.3976, 0.6754, 0.8781], ["H", "2i", 0.339, 0.6731, 0.5135], ["H", "2i", 0.4284, 0.2174, 0.8327], ["H", "2i", 0.473, 0.3996, 0.3496], ["O", "2i", 0.2292, 0.2744, 0.6085], ["O", "2i", 0.285, 0.6822, 0.1273], ["O", "2i", 0.3165, 0.1901, 0.0259]], "relaxed_in": "r²SCAN+rVV10", "starting_structure": "a measured one from the Crystallography Open Database"}, "values": {"mean_charges_e": {"C": 0.27, "H": 0.08, "O": -1.19}, "charges_of_unlike_sites_e": {"C1": -0.04, "C2": -0.02, "C3": 1.02, "C4": 0.01, "C5": 1.01, "C6": 0.42, "C7": 0.01, "C8": 0.01, "C9": -0.03, "C10": 0.55, "C11": -0.01, "H1": 0.09, "H2": 0.07, "H3": 0.09, "H4": 0.04, "H5": 0.11, "H6": 0.03, "H7": 0.18, "H8": 0.05}, "mean_basin_volumes_Å3": {"C": 9.1, "H": 6.1, "O": 16.4}}, "ground_state": {"method": "r²SCAN+rVV10", "program": "our DFT code", "energy_above_hull_meV_per_atom": 250, "magnetic_order": "none"}, "notes_on_the_results": {"notes": ["The remaining notes are on the crystal's structure and ground state.", "Its volume ends 9% smaller than in the measured structure from which it began. The calculation leaves out thermal and zero-point expansion."]}, "run_times": {"this_property": ["Our DFT code, r²SCAN+rVV10 single point with Bader charges (44 atoms, 120 k-points): 50 s on 16 vCPUs (Intel Xeon)."]}}